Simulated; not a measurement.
{"formula": "HoZnAsO", "space_group": "P4/nmm", "property": "relaxed structure and formation energy", "method": {"name": "r²SCAN", "program": "our DFT code", "known_error": "On compounds of trivalent lanthanides with 4f in the core in our tests, it missed measured volumes by 1.5% and five formation enthalpies by 0.1 eV per atom on average. Its competing phases and elements may have used any of our builds. Put on one zero, their energies agreed within 0.13 meV per atom in nine of ten, but about one magnetic run in fifty ended in another state."}, "notes": ["A learned potential took the relaxation's first steps, and DFT finished it. No distortion of lower symmetry was looked for, except any that an order of spins or orbitals brings, so the crystal may be unstable against one.", "The hull is built from a list of measured and predicted phases of these elements, in the same method. Most of those were relaxed by a learned potential and then loosely by DFT, which in a few left the potential's cell as it was.", "Our list of phases has no other structure of this formula, so none was compared.", "Ho is calculated as trivalent, with its 4f electrons held in the core, so their moment and levels are left out. Its PAW file is pslibrary's, regenerated with an added f projector that was set by agreement with VASP.", "Holding 4f in the core leaves false steps in formation energy from one lanthanide to the next. In our tests against measurement, and relative to La₂O₃, the sesquioxides in plain r²SCAN are bound too weakly by 0.4 eV for each Pr, 0.25 for Nd and 0.1 for Sm, and too strongly by up to 0.1 for Tb to Er and 0.2 for Tm. Gd's and Lu's, with 4f in the valence, are 0.15 and 0.2 too weak on that scale. The steps are smaller in alloys. The energy above the hull mostly cancels these steps. A frozen 4f shell overstates the lanthanides' contraction. In our r²SCAN tests against measured cells, insulators' volumes were typically 2% too large with Pr or Nd and 1 to 2% too small with Dy to Tm, against 0.5% too large with Y, La or Lu.", "The gap in r²SCAN is typically 20 to 30% too narrow, by our tests."], "values": {"formation_energy_eV_per_atom": -2.065, "energy_above_hull_meV_per_atom": 0, "band_gap_eV": 1.57, "gap_is_direct": true, "least_direct_gap_eV": 1.57, "density_g_per_cm3": 7.88, "volume_Å3_per_atom": 16.92, "magnetic_order_without_4f_moments": "none", "dimensions_of_bonding": 3, "is_polar": false, "nearest_neighbours_Å": {"Ho–O": 2.23, "Zn–As": 2.53}, "neighbours": {"Ho": "4 O at 2.23 Å and 4 As at 3.27 Å [1 more As at 3.88 Å]", "Zn": "4 As at 2.53 Å and 4 Zn at 2.77 Å [ZnAs₄ tetrahedron, angles 101 to 114°]", "As": "4 Zn at 2.53 Å and 4 Ho at 3.27 Å", "O": "4 Ho at 2.23 Å"}, "shortest_distances_of_other_pairs_Å": {"Ho–Ho": 3.5, "Ho–Zn": 3.88}, "lowest_mixture_of_other_formulas": [{"formula": "HoZn3As3", "space_group": "P6_3/mmc", "share_of_atoms": 0.583, "formation_energy_eV_per_atom": -0.676, "structure_is_by_analogy": true}, {"formula": "Ho2O3", "space_group": "Ia-3", "share_of_atoms": 0.417, "formation_energy_eV_per_atom": -3.946, "structure_is_from": "the Materials Project"}], "energy_above_that_mixture_meV_per_atom": -26}, "structure": {"origin_choice": 2, "cell": {"a": 3.913, "c": 8.84}, "sites": [["Ho", "2c", 0.25, 0.25, 0.3788], ["Zn", "2a", 0.75, 0.25, 0], ["As", "2c", 0.25, 0.25, 0.8179], ["O", "2b", 0.75, 0.25, 0.5]], "relaxed_in": "r²SCAN", "before_relaxation": {"source": "a calculated one, made by putting other elements into a structure from the Materials Project or the Crystallography Open Database and relaxing it with the learned potential PET-OMat", "space_group": "P4/nmm", "origin_choice": 2, "cell": {"a": 3.943, "c": 8.894}, "sites": [["Ho", "2c", 0.25, 0.25, 0.3789], ["Zn", "2a", 0.75, 0.25, 0], ["As", "2c", 0.25, 0.25, 0.8148], ["O", "2b", 0.75, 0.25, 0.5]]}}, "notes_on_the_results": {"notes": ["Through its 4 As and 4 O, Ho shares faces with 4 Ho, edges with 4 Ho and 4 Zn, and corners with 4 Ho and 8 Zn. Through its 4 As, Zn shares edges with 4 Ho and 4 Zn, and corners with 8 Ho and 4 Zn (Zn–As–Zn 101°).", "The formation energy is relative to hcp Ho (taken without spin, though weak 5d moments would lower that metal by about 20 meV per atom in r²SCAN with 4f frozen), hcp Zn, black As (not its usual form) and O₂ molecules.", "The relaxed crystal is itself among the listed phases, one built by analogy with a form of ErZnAsO.", "No moments survive from a start with parallel spins.", "The band gap is direct, at Γ. The valence bands are as high at a point near k = (0.14, 0, 0), to within 0.01 eV. Here k is in the reciprocal axes of the conventional cell."]}, "run_times": {"relaxation_and_ground_state": ["The learned potential PET-OMat, first guess at the structure, which DFT may not use (8 atoms): 11 s on 4 vCPUs (AMD EPYC).", "Our DFT code, r²SCAN single point, 2 runs (8 atoms): 12 s (294 k-points) and 23 s (64 k-points, spin-polarised) on 4 vCPUs (Intel Xeon).", "Our DFT code, r²SCAN relaxation (8 atoms, 64 k-points, 6 steps): 18 s on 4 vCPUs (Intel Xeon).", "Our DFT code, r²SCAN single point with band energies, 2 runs (8 atoms, 64 k-points): 12 s (bands at 10 k-points) and 14 s (bands at 64 k-points) on 4 vCPUs (Intel Xeon).", "Together these used 6.0 vCPU-minutes."]}}